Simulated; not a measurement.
{"formula": "Mg2VCl6", "space_group": "C2/m", "property": "one free layer's structure and bands, and the energy to peel it off the crystal", "method": {"name": "r²SCAN+U+rVV10 (U = 1 eV on V), with HSE06 for the gap that is marked so", "program": "dft", "known_error": "Layers with moments or a Hubbard U are all but untested against measurement, and in our tests of r²SCAN+rVV10 on others its exfoliation energies lay within the wide scatter of measurements for three crystals and 35% under the one measurement for a fourth, the gaps of 11 monolayers were on average a fifth narrower than tunnelling spectra give on a substrate (which itself narrows them), and the ionisation energies of three dichalcogenides were within 0.15 eV of the usual values on a substrate, so that with the narrow gaps their affinities came out 0.4 to 0.6 eV too large, while wide-gap BN's ionisation energy was 1.5 eV too small. Those tests were all without HSE06."}, "notes": ["The gap is called direct or indirect in the zone of the layer's magnetic cell.", "Here k is in the reciprocal vectors of the layer's cell.", "The layer's gap and levels depend on the Hubbard U, and on the program: in our tests on three such layers, two programs' gaps differed by 0.03 to 0.5 eV.", "The layer's values leave out spin–orbit coupling.", "The free layer keeps the order of spins that it has within the crystal, and no other was tried.", "The shortest contact between the crystal's layers is Cl–Cl.", "The layer was relaxed with about 14 Å of vacuum between its images, keeping its symmetry, and wasn't tested for distortions or unstable vibrations. Its cell is converged to about 0.3% by its stress, with any steps made between relaxations in fixed cells.", "The space group and the ground state are the bulk crystal's, as are the sizes of the errors in the later notes, though their warnings about the method hold for the layer too.", "The remaining notes are on the crystal's structure and ground state.", "In our tests on five chlorides and bromides, the gap in r²SCAN with a U was up to 1.5 eV too narrow.", "r²SCAN+U+rVV10 can choose the wrong magnetic order, or give one to a crystal that really has none."], "caution": "Some of these results are doubtful; see the notes after them.", "values": {"exfoliation_energy_meV_per_Å2": 11.9, "exfoliation_energy_meV_per_atom": 45, "layer_band_gap_eV": 3.52, "layer_gap_is_direct": true, "layer_valence_top_at": "k = (0.5, 0)", "layer_conduction_bottom_at": "k = (0.5, 0)", "layer_band_gap_hse06_eV": 4.63, "layer_ionisation_energy_eV": 6.21, "layer_electron_affinity_eV": 2.69, "layer_magnetic_order": "antiferromagnetic", "layer_thickness_between_outermost_nuclei_Å": 2.76, "layer_strain_when_freed_percent": 0.0, "layer_spacing_in_the_crystal_Å": 5.83, "shortest_contact_between_layers_Å": 3.71}, "structure": {"free_layer": {"layer_group_in_its_standard_setting": "c2/m11", "cell": {"a": 7.212, "b": 9.578, "gamma": 100.85}, "columns": ["element", "x", "y", "height_Å", "moment_within_its_sphere_μB"], "atoms": [["Mg", 0.3332, 0.3329, -0.002, 0.0], ["Mg", 0.8332, 0.3329, -0.002, 0.0], ["Mg", 0.1668, 0.667, 0.002, 0.0], ["Mg", 0.6668, 0.667, 0.002, 0.0], ["V", 0.0, 0.0, 0.0, 2.49], ["V", 0.5, 0.0, 0.0, -2.49], ["Cl", 0.2779, 0.1114, -1.381, 0.0], ["Cl", 0.7779, 0.1114, -1.381, 0.0], ["Cl", 0.1111, 0.4446, -1.374, 0.0], ["Cl", 0.6111, 0.4446, -1.374, 0.0], ["Cl", 0.4446, 0.7783, -1.373, 0.0], ["Cl", 0.9446, 0.7783, -1.373, 0.0], ["Cl", 0.0554, 0.2217, 1.373, 0.0], ["Cl", 0.5554, 0.2217, 1.373, 0.0], ["Cl", 0.3888, 0.5554, 1.374, 0.0], ["Cl", 0.8889, 0.5554, 1.374, 0.0], ["Cl", 0.2221, 0.8885, 1.381, 0.0], ["Cl", 0.7221, 0.8885, 1.381, 0.0]], "relaxed_in": "r²SCAN+U+rVV10 (U = 1 eV on V)"}, "bulk_crystal": {"cell": {"a": 15.657, "b": 3.606, "c": 7.173, "beta": 102.47}, "sites": [["Mg", "4i", 0.3335, 0, 0.6668], ["V", "2a", 0, 0, 0], ["Cl", "4i", 0.1631, 0, 0.0911], ["Cl", "4i", 0.17, 0, 0.5753], ["Cl", "4i", 0.4967, 0, 0.7573]], "relaxed_in": "r²SCAN+U+rVV10 (U = 1 eV on V)", "starting_structure": "a calculated one from the Alexandria database"}}, "ground_state": {"method": "r²SCAN+U+rVV10", "program": "dft", "energy_above_hull_meV_per_atom": 0, "magnetic_order": "antiferromagnetic"}, "notes_on_the_results": {"notes": ["Where the edges lie is less sure than the gap, since other valleys may come close.", "In HSE06, by the DFT code, at the same positions and without spin–orbit coupling, the layer's gap is 4.63 eV. The crystal's gap in HSE06 is 4.62 eV.", "The cell given is the layer's magnetic one, with 2 times the area of its chemical cell."]}, "run_times": {"this_property": ["r²SCAN+U+rVV10 single point, 9 runs (18 atoms, spin-polarised): from 10 s (60 k-points) to 22 s (12 k-points, cell with vacuum) on 16 vCPUs, summing to 2.0 min.", "r²SCAN+U+rVV10 relaxation in a fixed cell, 4 runs (18 atoms, 12 k-points, spin-polarised, cell with vacuum): from 12 s (3 steps) to 17 s (4 steps) on 16 vCPUs (AMD EPYC), summing to 56 s.", "r²SCAN+U+rVV10 single point with band energies, 2 runs (18 atoms, 12 k-points, spin-polarised, cell with vacuum): 33 s (bands at 46 k-points) and 54 s (bands at 61 k-points) on 16 vCPUs (AMD EPYC).", "HSE06 single point with band energies (18 atoms, 6 k-points, bands at 5 k-points, spin-polarised, cell with vacuum): 48 s on 32 vCPUs (Intel Xeon).", "HSE06 single point with band energies (18 atoms, 18 k-points, bands at 6 k-points, spin-polarised): 41 s on 16 vCPUs (AMD EPYC).", "Together these used 1.8 vCPU-hours."]}}